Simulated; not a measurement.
{"formula": "PdAu2Bi2Sb2", "space_group": "C2/m", "property": "orbital make-up of the electronic states", "method": {"name": "r²SCAN+rVV10, with Löwdin's projections of the states", "program": "our DFT code", "known_error": "In our tests on 61 crystals, our DFT code and VASP agreed within 0.05 eV on a centre and 1 point on a share nine times in ten, but another choice of orbitals often changes a share by 10 to 60% of itself, and typically moves a centre by 0.1 eV, or by 0.3 for an early metal's d and 0.7 for a metal's p."}, "notes": ["Our DFT code projects the states on free atoms' orbitals, made orthogonal by Löwdin's method, and our own script averages over energy, so counts and shares are approximate.", "A shell's centre is the mean energy of the middle 80% of its filled states, over all its element's atoms, and its marks are the means around their 10% and 90% points. Its count includes its share of the bonds, so a formally empty shell has one too.", "Energies are from the Fermi level, and states are counted down to −12 eV, or −17 for Bi 6s, Bi 6p, Sb 5s and Sb 5p. A shell may have gaps between its marks, so its centre is a mean and needn't be a level. Weight in a distant band can pull a mark far out, and the centre too.", "Densities of states are of both spins, and are converged to about 5%, except beside narrow peaks and in dips. Those at the Fermi level are averaged over about 0.1 eV, so beside a steep edge they take in its tail.", "The rest of the states lies in shells that aren't named, such as most elements' outer s, or in no orbital, as between the atoms. Most metals' empty p shells aren't projected on, so their neighbours' counts and shares take in part of that weight.", "These states are calculated without spin–orbit coupling, which would split Au 5d, Bi 6p and Sb 5p."], "caution": "The crystal's structure or ground state is in some doubt; see the notes after the results.", "structure": {"cell": {"a": 12.953, "b": 4.169, "c": 7.323, "beta": 119.96}, "sites": [["Pd", "2a", 0, 0, 0], ["Au", "4i", 0.1648, 0, 0.8308], ["Bi", "4i", 0.4847, 0, 0.7259], ["Sb", "4i", 0.2401, 0, 0.2807]], "relaxed_in": "r²SCAN+rVV10", "starting_structure": "a calculated one from the Alexandria database"}, "values": {"filled_shells": {"Pd 4d": {"electrons_per_atom": 9.3, "centre_eV": -3.51, "lower_mark_eV": -5.2, "upper_mark_eV": -2.1}, "Au 5d": {"electrons_per_atom": 9.6, "centre_eV": -4.85, "lower_mark_eV": -5.9, "upper_mark_eV": -3.2}, "Bi 6s": {"electrons_per_atom": 1.9, "centre_eV": -11.04, "lower_mark_eV": -12.5, "upper_mark_eV": -4.7}, "Bi 6p": {"electrons_per_atom": 3.1, "centre_eV": -3.27, "lower_mark_eV": -6.8, "upper_mark_eV": -0.6}, "Sb 5s": {"electrons_per_atom": 1.8, "centre_eV": -9.24, "lower_mark_eV": -11.3, "upper_mark_eV": -3.0}, "Sb 5p": {"electrons_per_atom": 3.3, "centre_eV": -3.33, "lower_mark_eV": -6.6, "upper_mark_eV": -0.6}}, "states_at_the_fermi_level_per_eV_per_atom": 0.39, "mean_states_per_eV_per_atom_in_ranges_from_the_fermi_level": {"−1.5 to 0 eV": 0.46, "−0.3 to 0 eV": 0.4, "0 to 0.3 eV": 0.4, "0 to 1.5 eV": 0.42}, "shares_at_the_fermi_level_percent": {"Sb 5p": 35, "Bi 6p": 34, "Pd 4d": 8, "Au 5d": 7, "Sb 5s": 3, "Bi 6s": 2, "the rest": 10}, "states_at_the_fermi_level_per_eV_per_atom_of_its_element": {"Pd 4d": 0.21, "Au 5d": 0.092, "Bi 6s": 0.03, "Bi 6p": 0.46, "Sb 5s": 0.046, "Sb 5p": 0.48}}, "ground_state": {"method": "r²SCAN+rVV10", "program": "our DFT code", "energy_above_hull_meV_per_atom": 91, "magnetic_order": "none"}, "notes_on_the_results": {"notes": ["Within 1.5 eV of the Fermi level the density of states, per eV and atom and averaged over about 0.1 eV, is highest (0.57) at the lower end of that range. Within 1.5 eV of the Fermi level it is lowest (0.39) at the Fermi level.", "The remaining notes are on the crystal's structure and ground state.", "Started from a learned potential's guess instead, DFT relaxes the crystal into another form, with space group C2/m and 24.58 Å³ per atom, which is 14 meV per atom lower, and which the energy above the hull doesn't count."]}, "run_times": {"this_property": ["Our DFT code, r²SCAN+rVV10 single point with density of states (7 atoms, 10×10×10 k-mesh, 18×18×18 k-mesh for the density of states): 53 s on 16 vCPUs (AMD EPYC)."]}}